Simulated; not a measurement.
{"formula": "Cs2LaPrS4", "space_group": "P2/m", "property": "relaxed structure and formation energy", "method": {"name": "r²SCAN+rVV10", "program": "our DFT code"}, "notes": ["A learned potential took the relaxation's first steps, and DFT finished it. No distortion of lower symmetry was looked for, except any that an order of spins or orbitals brings, so the crystal may be unstable against one.", "The hull is built from a list of measured and predicted phases of these elements, in the same method. Most of those were relaxed by a learned potential and then loosely by DFT, which in a few left the potential's cell as it was.", "A label such as Cs1 counts that element's sites, in the structure's order.", "The formation energy is relative to bcc Cs, double hcp La, double hcp Pr and orthorhombic S₈.", "Our list of phases has no other structure of this formula, so none was compared.", "Pr is calculated as trivalent, with its 4f electrons held in the core, so their moment and levels are left out. Its PAW file is pslibrary's, regenerated with an added f projector that was set by agreement with VASP.", "Holding 4f in the core leaves false steps in formation energy from one lanthanide to the next. The energy above the hull mostly cancels these steps. A frozen 4f shell overstates the lanthanides' contraction. In our r²SCAN tests against measured cells, insulators' volumes were typically 2% too large with Pr or Nd and 1 to 2% too small with Dy to Tm, against 0.5% too large with Y, La or Lu.", "The gap in r²SCAN+rVV10 is usually too narrow, but the 4f levels that are left out, above all Pr's and Tb's, can really lie inside a wide gap, and make the real one narrower still."], "structure": {"cell": {"a": 7.407, "b": 4.276, "c": 8.417, "beta": 107.05}, "sites": [["Cs", "1a", 0, 0, 0], ["Cs", "1e", 0.5, 0.5, 0], ["La", "1f", 0, 0.5, 0.5], ["Pr", "1g", 0.5, 0, 0.5], ["S", "2m", 0.2319, 0, 0.6897], ["S", "2n", 0.272, 0.5, 0.3103]], "relaxed_in": "r²SCAN+rVV10", "before_relaxation": {"source": "a calculated one from the Alexandria database", "space_group": "P2/m", "cell": {"a": 7.481, "b": 4.318, "c": 8.465, "beta": 107.12}, "sites": [["Cs", "1a", 0, 0, 0], ["Cs", "1e", 0.5, 0.5, 0], ["La", "1f", 0, 0.5, 0.5], ["Pr", "1g", 0.5, 0, 0.5], ["S", "2m", 0.2307, 0, 0.6868], ["S", "2n", 0.273, 0.5, 0.3129]]}}, "values": {"formation_energy_eV_per_atom": -2.157, "energy_above_hull_meV_per_atom": 2, "band_gap_eV": 2.57, "gap_is_direct": true, "least_direct_gap_eV": 2.57, "density_g_per_cm3": 4.39, "volume_Å3_per_atom": 31.86, "magnetic_order_without_4f_moments": "none", "dimensions_of_bonding": 3, "is_polar": false, "nearest_neighbours_Å": {"Pr–S": 2.89, "La–S": 2.91, "Cs–S": 3.5}, "neighbours": {"Cs1": "6 S at 3.52 Å [CsS₆ octahedron, angles 75 to 105°]", "Cs2": "6 S (2 at 3.50 and 4 at 3.51 Å)", "La": "6 S at 2.91 Å [LaS₆ octahedron, angles 85 to 95°]", "Pr": "6 S (2 at 2.89 and 4 at 2.90 Å) [PrS₆ octahedron, angles 85 to 95°]", "S1": "1 Pr at 2.89 Å, 2 La at 2.91 Å and 3 Cs (2 at 3.51 and 1 at 3.52 Å)", "S2": "2 Pr at 2.90 Å, 1 La at 2.91 Å and 3 Cs (1 at 3.50 and 2 at 3.52 Å)"}, "lowest_mixture_of_other_formulas": [{"formula": "CsPrS2", "space_group": "P6_3/mmc", "share_of_atoms": 0.5, "formation_energy_eV_per_atom": -2.123, "structure_is_from": "the Materials Project"}, {"formula": "CsLaS2", "space_group": "P6_3/mmc", "share_of_atoms": 0.5, "formation_energy_eV_per_atom": -2.196, "structure_is_by_analogy": true}], "energy_above_that_mixture_meV_per_atom": 2}, "notes_on_the_results": {"notes": ["Through its 6 S, La shares edges with 2 La and 4 Pr. Through its 6 S, Pr shares edges with 4 La and 2 Pr. That count leaves out Cs.", "No moments survive from a start with parallel spins.", "The band gap is direct, at Γ. The conduction bands are as low at the zone-boundary point k = (0.5, 0.5, −0.5), to within 0.01 eV. Here k is in the reciprocal axes of the conventional cell."], "on_the_method": {"known_error": "On compounds with a large volume per atom in our tests, it missed measured formation enthalpies by 0.06 eV per atom and volumes by 1.7% on average. Its competing phases and elements may have used any of our builds. Put on one zero, their energies agreed within 0.13 meV per atom in nine of ten, but about one magnetic run in fifty ended in another state."}}, "run_times": {"relaxation_and_ground_state": ["The learned potential PET-OMat, first guess at the structure, which DFT may not use (8 atoms): 7 s on 4 vCPUs (AMD EPYC).", "Our DFT code, r²SCAN+rVV10 single point, 2 runs (8 atoms): 11 s (160 k-points) and 20 s (36 k-points, spin-polarised) on 4 vCPUs (Intel Xeon).", "Our DFT code, r²SCAN+rVV10 relaxation (8 atoms, 36 k-points, 6 steps): 11 s on 4 vCPUs (Intel Xeon).", "Our DFT code, r²SCAN+rVV10 single point with band energies (8 atoms, 36 k-points, bands at 100 k-points): 7 s on 16 vCPUs (Intel Xeon).", "Our DFT code, r²SCAN+rVV10 single point with band energies (8 atoms, 36 k-points, bands at 30 k-points): 11 s on 4 vCPUs (Intel Xeon).", "Together these used 5.9 vCPU-minutes."]}}